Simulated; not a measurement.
{"formula": "YC2", "space_group": "I4/mmm", "property": "thermal expansion", "method": {"name": "the quasi-harmonic approximation to first order (Grüneisen's relation), by finite displacements in r²SCAN", "program": "The DFT code for the forces and stresses, with our own scripts for the phonons and their sums", "known_error": "In our test of r²SCAN on 24 metals, mostly elements, the mean coefficient near 300 K was typically 10% from the measured one, and nine in ten were within 27%, while along an axis r²SCAN and PBEsol differed by up to 7 × 10⁻⁶/K in seven metals, and by 17 in a layered one."}, "notes": ["The phonons are frozen waves at 6 special wavevectors, in supercells of up to 12 atoms, with the crystal pulled and pushed by up to 0.8%.", "The modes and the stiffness are kept as at 0 K, so above 300 K a real crystal's coefficient usually rises further than these do.", "The full quasi-harmonic approximation, which lets the crystal soften as it swells, is no surer than the first order. Here the full approximation takes each frequency as a straight line in the strain. In our test on seven cubic crystals, a fifth to a third of its rise over the first-order value came from that simplification.", "In our test, a finer set of wavevectors typically moved the Grüneisen parameter of a group of modes by under 0.1, but by up to 0.4, and its mean frequency by up to 6%.", "The listed modes are at the volume of 0 K, and their Grüneisen parameters are for pressure from all sides. A single mode's is less sure than a group's, above all at a low frequency.", "In a metal the axes are much less sure than their mean.", "Left out are defects, melting and other changes of phase, and any anharmonicity beyond the modes' shift with strain.", "A mean coefficient is over the directions, and at one temperature unless a range is named. The bulk moduli are Reuss's bound. Those at 0 and 300 K are the static lattice's at those temperatures' volumes, so they have only the softening that comes from swelling. The modes are grouped by frequency, and their Grüneisen parameters are weighted by heat capacity. Those, the thermal pressures and any compliances are at the volume of 0 K with zero-point motion, and the mean coefficient is the thermal pressure over three times the modulus there.", "Wavevectors q are in the reciprocal axes of the conventional cell.", "The remaining notes are on the crystal's structure and ground state.", "A real form can lie above another if it is made at high pressure or temperature. DFT can also misrank two forms, as r²SCAN puts rutile above anatase, and hcp Co above bcc."], "caution": "Some of these results are doubtful; see the notes after them.", "structure": {"cell": {"a": 3.676, "c": 6.186}, "sites": [["Y", "2a", 0, 0, 0], ["C", "4e", 0, 0, 0.3955]], "relaxed_in": "r²SCAN", "starting_structure": "a measured one from the Crystallography Open Database"}, "values": {"mean_linear_expansion_at_300_K_1e-6_per_K": 10.1, "expansion_by_axis_at_300_K_1e-6_per_K": {"a": 13.2, "b": 13.2, "c": 4.1}, "thermal_pressure_by_axis_at_300_K_MPa_per_K": {"a": 3.5, "b": 3.5, "c": 2.6}, "compliances_at_0_K_per_TPa": {"S11 + S12": 3.88, "S13": -0.22, "S33": 2.19}, "mean_linear_expansion_by_temperature_1e-6_per_K": {"100 K": 4.9, "200 K": 8.6, "300 K": 10.1, "400 K": 10.8, "500 K": 11.2, "700 K": 11.6, "1000 K": 11.9, "1300 K": null}, "mean_linear_expansion_from_300_to_1000_K_1e-6_per_K": 11.4, "fully_quasi_harmonic_expansion_at_300_K_1e-6_per_K": 10.7, "electrons_part_of_expansion_1e-6_per_K": 0.1, "mean_gruneisen_parameter_at_300_K": 1.51, "mean_frequency_by_third_of_the_modes_cm-1": {"lowest": 126, "middle": 352, "highest": 823}, "gruneisen_parameter_by_third_of_the_modes": {"lowest": 1.7, "middle": 1.6, "highest": 1.0}, "part_of_mean_expansion_by_third_of_the_modes_1e-6_per_K": {"lowest": 5.0, "middle": 3.7, "highest": 1.4}, "thermal_pressure_at_300_K_MPa_per_K": 3.4, "zero_point_swelling_percent_of_volume": 0.73, "volume_at_300_K_Å3_per_atom": 14.11, "density_at_300_K_g_per_cm3": 4.43, "static_bulk_modulus_GPa": 114, "bulk_modulus_at_0_K_GPa": 110, "bulk_modulus_at_300_K_GPa": 108, "heat_capacity_at_constant_pressure_at_300_K_J_per_K_mol_atoms": 19.0, "specific_heat_at_300_K_J_per_g_K": 0.506, "electrons_part_of_heat_capacity_J_per_K_mol_atoms": 0.2, "calculated_wavevectors": [{"at": "q = (1/4, 0, 1/4)", "percent_of_zone": 12.5, "modes_as_cm-1_and_gruneisen_parameter": [[83, 2.9], [121, 1.9], [126, 1.4], [323, 1.87], [332, 1.85], [387, 1.23], [445, 0.97], [459, 1.0], [1630, 0.17]]}, {"at": "q = (1/4, 0, 3/4)", "percent_of_zone": 12.5, "modes_as_cm-1_and_gruneisen_parameter": [[106, 2.1], [116, 2.7], [158, 1.2], [329, 1.75], [341, 1.61], [383, 1.25], [409, 1.05], [424, 1.08], [1575, 0.2]]}, {"at": "q = (1/4, 1/4, 1/2)", "percent_of_zone": 25.0, "modes_as_cm-1_and_gruneisen_parameter": [[111, 3.9], [115, 0.6], [168, 1.5], [323, 1.99], [341, 1.63], [407, 1.07], [426, 0.92], [462, 0.91], [1577, 0.17]]}, {"at": "q = (1/4, 1/4, 0)", "percent_of_zone": 12.5, "modes_as_cm-1_and_gruneisen_parameter": [[61, 0.1], [102, 0.3], [135, 2.8], [318, 2.11], [359, 1.55], [372, 1.3], [426, 1.05], [461, 0.96], [1635, 0.16]]}, {"at": "q = (1/4, 1/4, 1)", "percent_of_zone": 12.5, "modes_as_cm-1_and_gruneisen_parameter": [[110, 0.6], [130, 2.6], [146, 1.1], [348, 1.62], [356, 1.27], [364, 1.56], [391, 1.11], [424, 1.06], [1576, 0.15]]}, {"at": "q = (1/2, 1/4, 1/4)", "percent_of_zone": 25.0, "modes_as_cm-1_and_gruneisen_parameter": [[129, 1.8], [141, 1.7], [158, 1.5], [323, 1.88], [351, 1.5], [385, 1.21], [428, 1.0], [457, 0.93], [1584, 0.17]]}]}, "measured": ["Measured: density 4.58 g/cm³ (X-ray density).", "Measured: density 4.53 g/cm³ (tetragonal, theoretical).", "Measured: density 4.528 g/cm³ (CaC2 type).", "Measured: linear thermal expansion coefficient 7 10⁻⁶/K (293 to 1273 K).", "Measured: linear thermal expansion coefficient 11.1 10⁻⁶/K (298 K).", "Measured: volume 13.95 Å³/atom (diffraction)."], "ground_state": {"method": "r²SCAN", "program": "dft", "energy_above_hull_meV_per_atom": 53, "magnetic_order": "none"}, "notes_on_the_results": {"notes": ["The wavevectors were chosen by the learned potentials PET-OMAD and PET-MAD, which give 9.5 and 11.2 × 10⁻⁶/K for the mean coefficient at 300 K, on structures that the potentials relaxed and DFT didn't. In our tests such a set typically missed a denser one's mean coefficient by 1%, and one time in ten by 4%, and an axis by three times as much.", "By 1300 K its length along an axis has changed by over 1.7%, beyond which this first-order theory isn't trusted. At face value, and if the crystal stays solid, its mean coefficient is 12.0 × 10⁻⁶/K at 1300 K, which isn't counted as a result.", "No mode at these wavevectors has a negative Grüneisen parameter.", "In DFT the crystal has no imaginary mode at the wavevectors that were calculated for these numbers, near the volume that zero-point motion gives it. The electrons are smeared by 0.25 eV, which can hide an instability that comes from states near the Fermi level. The crystal is stable throughout the zone in the learned potentials PET-OMAD, PET-MAD and PET-OMat, on structures that the potentials relaxed and DFT didn't.", "A separate calculation of its harmonic spectrum, by frozen waves, found no imaginary mode at its own wavevectors.", "The remaining notes are on the crystal's structure and ground state.", "Another structure of this formula, one from OQMD in space group C2/m, lies 20 meV per atom below the crystal."]}, "run_times": {"this_property": ["The learned potential PET-OMAD, relaxation, and quasi-harmonic phonons in supercells (3-atom unit cell): 67 s on 4 vCPUs (AMD EPYC).", "The learned potential PET-MAD, relaxation, and quasi-harmonic phonons in supercells (3-atom unit cell): 66 s on 4 vCPUs (AMD EPYC).", "The learned potential PET-OMat, relaxation, and quasi-harmonic phonons in supercells (3-atom unit cell): 53 s on 4 vCPUs (AMD EPYC).", "r²SCAN single point (3 atoms, 3,456 k-points): 7 s on 4 vCPUs (AMD EPYC).", "r²SCAN single point, 11 runs (3 atoms, 3,456 k-points): 7 to 11 s each on 4 vCPUs (AMD EPYC), summing to 92 s.", "r²SCAN single point, 72 runs (12 atoms): from 7 s (162 k-points) to 12 s (200 k-points) on 16 vCPUs, summing to 11 min.", "Together these used 3.1 vCPU-hours."]}}